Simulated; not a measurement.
{"property": "how strain changes a hop's barrier", "host": "polar orthorhombic HfO2", "formula": "HfO2", "defect": "W on a site of Hf paired with a vacancy of Hf", "symbol": "W_Hf–v_Hf", "method": "Plane-wave PAW DFT, in a supercell of 144 sites with one k-point away from Γ, Gaussian smearing of 0.01 eV and no symmetry, at 0 K and without vibrations, dispersion or spin–orbit coupling. The starts are the lowest form and the highest saddle of the lowest path for long-range travel that a search with elastic bands had found in r²SCAN, without strain and with an older build. That path keeps the vacancy within 5.1 Å of the guest. r²SCAN relaxed the atoms to 0.005 eV/Å without strain, and to 0.01 at each strain of the series. The saddle, to twice those forces, came from a minimum-mode search that tested its curvature and order once but not its ends, and was mostly followed by relaxations across that mode and our own Newton steps along it. HSE06 and PBEsol each moved the atoms again, without strain. Each method has its own lattice and elastic constants, and its cutoff's middle is 570 eV in r²SCAN, 510 eV in HSE06 and 510 eV in PBEsol. Each relaxed cell was searched for lower electronic states. A strained one starts from the unstrained structure and magnetic order, so another form may come lower under strain. Dipoles come from the stress less the perfect supercell's, averaged over the defect's own symmetry. Charged formation energies have Kumagai and Oba's correction, with r²SCAN's static permittivity and its slope in the strain. Their dipoles take the band edge's own slope, in place of the program's estimated offset. A barrier is a plain difference of energies.", "known_error": "This kind missed its check against measurements. The main methods missed five measured migration volumes, all small, by 93% of their mean size on average. Only one was in a host with a gap, germanium, where r²SCAN has the right sign but over twice the size. No saddle's anisotropy was checked. A migration volume can depend on the supercell's size, mostly in oxides and Ge. In r²SCAN a larger supercell changed 13 of 77 migration volumes by over 10% and 0.5 Å³, with a median of 19% among those. Ten of them were among the 32 in oxides, and two among the five in Ge.", "definitions": "Strain and stress are positive in tension. The conventional cell's a lies along x and its b in the plane of x and y, and tensors are listed as xx, yy, zz, yz, xz and xy. The elastic dipole is minus the formation energy's slope in the strain, with the atoms' chemical potentials fixed. The relaxation volume is that energy's slope in the pressure, where 1 Å³ is 6.24 meV/GPa. It's the crystal's change of volume at a fixed number of sites. An atom's listed neighbours are only its nearest, and may leave out bonds that are over about a tenth longer. So these volumes and the series leave out the new site that a vacancy's atom may take elsewhere, which its formation volume and enthalpy would include. A charged defect's values depend on where its electrons go, and have the Fermi level tied to the valence band's top unless they name the conduction band. Where a strain splits either edge, dipoles and slopes take its mean. The barrier is the saddle's energy over the lowest form's, which needn't lie beside it, and leaves out the defect's formation. The migration dipole is the saddle's less the mean over the lowest form's orientations, and a positive migration volume means that pressure raises the barrier. Under biaxial strain the crystal is a film on the named plane with a free face, and under uniaxial stress a bar along the named direction with free sides, both by linear elasticity.", "notes": ["Another form lay within 0.15 eV of the lowest, and could fall below it under strain.", "This charge needn't be the stable one at a given Fermi level.", "The series changes the barrier by more than the margin at which the search met another saddle on this path and another path's top. No such rival was strained, so at the larger strains this needn't be the barrier to travel.", "Without strain, one such path runs only along one line, or any equivalent one, and the search found none as low that spreads further."], "host_crystal": {"space_group": "Pca2_1", "a_b_c_Å": {"r²SCAN": [5.246, 5.03, 5.059], "HSE06": [5.245, 5.034, 5.061], "PBEsol": [5.228, 5.018, 5.042]}, "volume_per_atom_Å3": {"r²SCAN": 11.12, "HSE06": 11.14, "PBEsol": 11.02}, "bulk_modulus_GPa": {"r²SCAN": 223, "HSE06": 222, "PBEsol": 222}, "elastic_constants_in_r²SCAN_GPa": {"C11": 391, "C12": 149, "C13": 112, "C22": 419, "C23": 134, "C33": 411, "C44": 98, "C55": 94, "C66": 138}, "band_gap_eV": {"r²SCAN": 4.94, "HSE06": 6.09, "PBEsol": 4.34}, "gap_under_pressure_meV_per_GPa": {"r²SCAN": 11.1, "HSE06": 8.8, "PBEsol": 11.4}}, "lowest_form": {"charge": -2, "net_spin_μB": 0, "structure_in_r²SCAN": {"point_group_within_0.1_Å": "1", "in_words": "One W has 2 O at 1.78 to 1.82 Å, 3 O at 1.98 to 2.02 Å, 1 O at 2.24 Å and 1 O at 2.47 Å, and lies 0.16 Å from a site of Hf, which in the perfect crystal has 7 neighbours at a mean 2.15 Å. A site of Hf, which in the perfect crystal has 7 neighbours at a mean 2.15 Å, is empty, with 7 O at 2.20 to 2.52 Å from its middle. The host's other largest moves are O by 0.44 Å.", "nearest_atoms_Å": ["W 0.22 -1.30 -1.22", "O 0.67 -0.49 0.30", "O -0.68 0.07 -2.02", "O -1.09 -2.37 -0.18", "O 1.88 -0.44 -1.96", "O 1.06 -2.64 -2.48", "O 1.42 -2.77 -0.04", "O 1.31 2.33 2.53", "O -2.05 0.22 0.41", "O -1.51 2.77 2.58", "O -1.46 2.86 -0.16", "O -1.50 -2.40 -2.62", "O 1.50 2.44 -0.16", "O -0.75 0.33 3.48"]}, "Bader_charges_and_volumes_in_r²SCAN": "W +3.09 e and 8.9 Å³; the perfect host's Hf +2.74 e and 9.8 Å³; the perfect host's O -1.37 e and 11.8 Å³", "elastic_dipole_eV": {"r²SCAN": [7.1, 6.7, 9.7, 1.7, -0.8, -2.9], "HSE06": [9.5, 8.1, 11.1, 2.4, -0.6, -2.8], "PBEsol": [4.3, 5.4, 8.0, 0.9, -1.6, -3.2]}, "relaxation_volume_Å3": {"r²SCAN": 5.7, "HSE06": 7.0, "PBEsol": 4.3}, "relaxation_volume_with_the_Fermi_level_at_the_conduction_band_Å3": {"r²SCAN": 2.1, "HSE06": 4.2, "PBEsol": 0.7}}, "saddle": {"charge": -2, "net_spin_μB": 0, "structure_in_r²SCAN": {"point_group_within_0.1_Å": "1", "in_words": "One W has 7 O at 1.85 to 2.13 Å, and lies on a site of Hf, which in the perfect crystal has 7 neighbours at a mean 2.15 Å. One O has 3 Hf at 2.04 to 2.17 Å, and lies 0.57 Å from a site of O, which in the perfect crystal has 3 neighbours at a mean 2.10 Å. One Hf lies between the sites, with 4 O at 1.94 to 2.06 Å and 1 O at 2.47 Å. A site of Hf, which in the perfect crystal has 7 neighbours at a mean 2.15 Å, is empty, with 7 O at 2.13 to 2.49 Å from its middle. A site of Hf, which in the perfect crystal has 7 neighbours at a mean 2.15 Å, is empty, with 3 O at 2.00 to 2.17 Å and 4 O at 2.42 to 2.59 Å from its middle. The host's other largest moves are O by 0.71 Å, O by 0.43 Å, O by 0.32 Å and O by 0.31 Å.", "nearest_atoms_Å": ["W -1.07 -0.98 -2.64", "O 0.78 -0.04 2.35", "Hf 0.51 0.24 0.35", "O -0.78 0.00 -1.10", "O -1.92 0.52 -3.35", "O 2.03 0.72 -0.77", "O -0.13 -2.20 -3.90", "O 0.60 -0.04 -3.25", "O -0.09 -2.02 1.12", "O -2.44 -1.87 -1.39", "O 0.40 2.19 1.04", "Hf 1.68 1.80 2.66", "O -0.04 -2.41 -1.51", "O -2.59 -1.91 -3.81", "O 2.70 -1.92 1.20", "Hf -1.15 -1.00 2.65", "O -1.86 0.68 1.94", "O -3.32 0.73 -0.81", "O -2.62 3.22 1.28", "O -2.66 3.29 -1.43"]}, "Bader_charges_and_volumes_in_r²SCAN": "W +3.16 e and 8.6 Å³; O -1.34 e and 11.3 Å³; Hf +2.64 e and 11.3 Å³", "elastic_dipole_eV": {"r²SCAN": [7.1, -4.7, 17.2, 3.7, -0.7, 1.4], "HSE06": [8.4, -3.0, 18.7, 3.7, -0.5, 0.6], "PBEsol": [6.5, -5.0, 15.8, 3.9, -1.1, 1.8]}, "relaxation_volume_Å3": {"r²SCAN": 5.2, "HSE06": 6.3, "PBEsol": 4.6}, "relaxation_volume_with_the_Fermi_level_at_the_conduction_band_Å3": {"r²SCAN": 1.6, "HSE06": 3.5, "PBEsol": 0.9}}, "hop": {"largest_moves_between_its_ends": "Hf by (2.7, -2.7, 0.0) Å", "barrier_eV": {"r²SCAN": 2.92, "HSE06": 2.98, "PBEsol": 2.76}, "migration_dipole_eV": {"r²SCAN": [0.0, -11.4, 7.6, 3.7, -0.7, 1.4], "HSE06": [-1.1, -11.1, 7.6, 3.7, -0.5, 0.6], "PBEsol": [2.2, -10.4, 7.8, 3.9, -1.1, 1.8]}, "migration_volume_Å3": {"r²SCAN": -0.5, "HSE06": -0.7, "PBEsol": 0.3}, "slopes_of_the_barrier": {"meV_per_%_of_biaxial_strain": {"(0 0 1)": {"r²SCAN": 160, "HSE06": 166, "PBEsol": 132}}, "meV_per_%_of_strain_under_uniaxial_stress": {"[1 0 0]": {"r²SCAN": -21, "HSE06": -9, "PBEsol": -40}}}, "classical_rates_with_an_assumed_prefactor_of_1e13_per_s": {"at_400_°C": {"log10_of_hops_per_s": {"r²SCAN": -8.9, "HSE06": -9.3, "PBEsol": -7.7}, "factor_at_1_GPa_of_pressure": {"r²SCAN": 1.1, "HSE06": 1.1, "PBEsol": 0.97}, "range_of_the_methods_in_decades": 1.6}}}, "agreement_of_the_methods": "Each of the defect's volumes and slopes has 3 methods. Of the 7 that aren't close to zero, they differ on the sign of 1 (the migration volume), and their range is a median 74% of the largest size.", "series_in_r²SCAN": {"hydrostatic_pressure": {"volume_change_%": [-1.5, 0.0, 1.5], "pressure_GPa": [3.49, 0.0, -3.19], "lowest_form": {"mean_distance_from_W_to_its_3_nearest_O_Å": [1.871, 1.859, 1.847], "mean_distance_from_an_empty_site_of_Hf_to_its_neighbours_Å": [2.345, 2.363, 2.383]}, "saddle": {"mean_distance_from_W_to_its_5_nearest_O_Å": [1.955, 1.954, 1.951], "mean_distance_from_an_empty_site_of_Hf_to_its_neighbours_less_any_that_has_left_its_site_Å": [2.28, 2.304, 2.328]}, "barrier_eV": [2.915, 2.919, 2.94]}, "biaxial_strain_on_(0 0 1)": {"strain_%": [-2.0, -1.0, 0.0, 1.0, 2.0], "stress_GPa": [-10.48, -5.03, 0.0, 4.53, 8.4], "volume_change_per_unit_strain": 1.4, "lowest_form": {"mean_distance_from_W_to_its_3_nearest_O_Å": [1.878, 1.871, 1.859, 1.844, 1.837], "mean_distance_from_an_empty_site_of_Hf_to_its_neighbours_Å": [2.332, 2.347, 2.363, 2.379, 2.402]}, "saddle": {"mean_distance_from_W_to_its_5_nearest_O_Å": [1.956, 1.956, 1.954, 1.949, 1.944], "mean_distance_from_an_empty_site_of_Hf_to_its_neighbours_less_any_that_has_left_its_site_Å": [2.258, 2.28, 2.304, 2.329, 2.357]}, "barrier_eV": [2.596, 2.76, 2.919, 3.087, 3.26]}, "uniaxial_stress_along_[1 0 0]": {"strain_%": [-1.0, 0.0, 1.0], "stress_GPa": [-3.38, 0.0, 3.15], "volume_change_per_unit_strain": 0.52, "lowest_form": {"mean_distance_from_W_to_its_3_nearest_O_Å": [1.871, 1.859, 1.847], "mean_distance_from_an_empty_site_of_Hf_to_its_neighbours_Å": [2.357, 2.363, 2.367]}, "saddle": {"mean_distance_from_W_to_its_5_nearest_O_Å": [1.957, 1.954, 1.95], "mean_distance_from_an_empty_site_of_Hf_to_its_neighbours_less_any_that_has_left_its_site_Å": [2.294, 2.304, 2.312]}, "barrier_eV": [2.943, 2.919, 2.908]}}, "run_times": ["r²SCAN relaxation and search for lower states of the perfect supercell, in the DFT code (144 atoms): 171 s on 16 vCPUs (AMD EPYC).", "r²SCAN relaxation and search for lower states, in the DFT code (143 atoms): 239 s on 16 vCPUs (AMD EPYC).", "r²SCAN relaxations and searches for lower states under strain of the perfect supercell, in the DFT code, 3 runs (144 atoms): 252 to 462 s each on 16 vCPUs (AMD EPYC).", "r²SCAN relaxations and searches for lower states under strain, in the DFT code (143 atoms): 1,685 s on 16 vCPUs (AMD EPYC).", "r²SCAN saddle search and search for lower states, in the DFT code (143 atoms): 624 s on 16 vCPUs (AMD EPYC).", "r²SCAN saddle searches and searches for lower states under strain, in the DFT code (143 atoms): 1,560 s on 16 vCPUs (AMD EPYC).", "HSE06 relaxation and search for lower states of the perfect supercell, in the DFT code (144 atoms): 43 s on one H200.", "HSE06 relaxation and search for lower states, in the DFT code (143 atoms): 42 s on one H200.", "HSE06 saddle search and search for lower states, in the DFT code (143 atoms): 55 s on one H200.", "PBEsol relaxation and search for lower states of the perfect supercell, in the DFT code (144 atoms): 105 s on 8 vCPUs (AMD EPYC).", "PBEsol relaxation and search for lower states, in the DFT code (143 atoms): 229 s on 8 vCPUs (AMD EPYC).", "PBEsol saddle search and search for lower states, in the DFT code (143 atoms): 252 s on 8 vCPUs (AMD EPYC)."]}